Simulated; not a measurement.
{"step": "Co(acac)2* → Co(acac)* + acac*", "covered_by": "acac*, 4 in the cell, or 2.7 a nm²", "abbreviations": {"acac": "acetylacetonate, C5H7O2"}, "face": "CoSi₂(111)", "about": "Part of a network of reactions for the thermal atomic layer deposition of CoSi2 on itself. The slab was cut from the crystal at rev-vdW-DF2's lattice (a = 5.349 Å), and is 10.7 Å thick, with its lowest 50% of atoms held and Si outermost. In rev-vdW-DF2 it had the lowest surface energy of 18 endings of 9 low-index faces that aren't polar, each in its smallest cell, at chemical potentials midway between those of the film's equilibria with its two neighbouring solids. In rev-vdW-DF2's tests of this slab with Cl, CO and an adatom, a finer k-mesh than the energies' moved an energy of adsorption by up to 0.02 eV (1.6%), a wider cell (where the site was the same) by 0.01 eV (1.2%), and more held layers by 0.09 eV (7.5%), where the percentages are of those energies' mean size.", "method": "Plane-wave PAW DFT in our DFT code. rev-vdW-DF2 made the structures and vibrations, from starts that learned potentials proposed, and r²SCAN+rVV10, optB88-vdW and RPBE are single points on those structures. optB88-vdW is close kin to rev-vdW-DF2, so their agreement shows little. RPBE has no dispersion, so it binds large fragments too weakly, to the slab and to each other. A star marks what is adsorbed. Energies are electronic, with no zero-point energy unless they say so. PET-MAD ran with D3 dispersion. The slab is Co48Si96, with its lowest 72 atoms held, in a cell of 1.49 nm² by 30 Å, with a dipole correction. Its k-mesh is 2×2 shifted for structures and 3×3 shifted for energies, which are extrapolated from a Gaussian smearing of 0.2 eV. Each energy had a search for lower electronic states. rev-vdW-DF2's also tested for a magnet, and the other methods have spin only where it found one. In a bond or a structure the slab's atoms are marked (s) and the layer's (l), and z is from the slab's highest atom under the layer alone. Atoms count as bonded within 1.22 times the sum of their covalent radii plus 0.1 Å, and hollows of different stacking aren't told apart. Wavenumbers are with the slab held still, so by the reduced mass the stretch of a bond to one of its atoms is too low, by up to about half where that atom is much the lighter. The layer is held still too, so the stretch of a heavy atom's bond to one of its light atoms can be several times too low. The layer's copies are spectators, and whatever the equation names is added to them. Every structure has that same count, which stay whole on the slab but are arranged anew, and its energy is taken against the layer alone, as its own search arranged it, which needn't be the lowest way. What is added can squeeze the spectators into the rest of a small cell, which can cost more than on a wide face at this coverage. Only a metal atom that is added, bare or in a complex, may bond to spectators, and not if one of its ligands is their like. Any other bond to one counts as another species, and so as another step. Whether such a layer would form, or last at a process's temperature, isn't tested here. Each reactant and product is at its lowest found, in a cell of its own with the whole layer. But Co(acac)2* was sought by landing the free molecule, so a lower form may lie behind a barrier. A path may pass through such a form, and the values still count from the given one.", "the_layer_alone_in_rev-vdW-DF2": {"copies_by_their_bonds": {"O to 1 Si (×2)": 4}}, "search": "The learned potential PET-MAD began 32 scans, tried tops in 176 further arrangements of the spectators, and refined the lowest. Another search began from a low pose of Co(acac)2* that DFT had relaxed. DFT tried only the lowest few paths, and a lower one may exist. Moves between sites, of the spectators too, are taken to be faster than the step.", "known_errors": ["Against 15 barriers of small molecules on Ru, Rh, Ir and NiAl, derived from measurements (three are those of functionals that match molecular beams, one of them RPBE), the mean absolute error was 0.41 eV (46% of the mean size) in rev-vdW-DF2, 0.50 (55%) in r²SCAN+rVV10, 0.35 (39%) in optB88-vdW and 0.16 (18%) in RPBE. On average rev-vdW-DF2 put the 7 from the gas 0.56 eV (77%) too low, the 5 splittings on the surface 0.29 eV (31%) too low and the 3 recombinations 0.28 eV (22%) too high. In rev-vdW-DF2, 29 differences between them of over 0.2 eV (0.87 on average) were 58% off, and 86% had the right sign. So rev-vdW-DF2 missed our pass mark (0.2 eV and 25%, with differences under 50% off and 85% right in sign). RPBE met it. Trends between faces are barely tested. No measured case had a halogen, a precursor or a large ligand, or was on Mo or a silicide.", "In all 26 whole reactions that were checked against tabulated enthalpies (of metal halides, carbonyls and RuO₄), all four methods put the way from the gaseous precursor to the film too far uphill, by a mean 1.6 to 1.9 eV a molecule (47% to 57% of the mean size). Their spread doesn't show this error, and how it's shared among the steps is unknown.", "That check is of clean faces. Among spectators only two values were checked, water's binding among O on Ru and CO's barrier to burning among O on Rh (with 0.44 of a layer, against the measured 0.5), and the mean absolute error was 0.18 eV (20% of the mean size) in rev-vdW-DF2, 0.33 (37%) in r²SCAN+rVV10, 0.18 (21%) in optB88-vdW and 0.27 (30%) in RPBE. These are too few for a pass.", "A lower arrangement may exist. A fragment that is no step's reactant has seldom had such a start.", "Of 161 random states and tops on covered faces, a search twice as long from another seed found one lower by over 0.1 eV for 29 (18%), by 1.12 eV at most, and only a higher one for 25. It found one for 1 of the 2 that had none.", "In 14 random cases with no spin in the narrower cells, VASP's r²SCAN+rVV10 gave the saddles' heights over their two ends within 0.008 eV of this program's on average (1.0% of their mean size), and 0.04 eV at worst."], "outcome": "The top is a saddle that was converged on DFT's forces, with a negative curvature along its mode. DFT relaxations from its two sides gave the structures before and after it. Those could stop at 0.05 eV/Å, so either may be a shelf and no true minimum.", "top_above_the_reactants_eV": {"covered": {"rev-vdW-DF2": 1.63, "r²SCAN+rVV10": 1.4, "optB88-vdW": 1.79, "RPBE": 4.0, "range": "2.60 eV, 118% of their mean size (0.39 eV without RPBE)"}, "clean": {"r²SCAN+rVV10": 0.54, "optB88-vdW": 0.65, "RPBE": 0.35}}, "top_above_the_free_molecule_eV": {"covered": {"rev-vdW-DF2": 0.71, "r²SCAN+rVV10": 0.72, "optB88-vdW": 0.55, "RPBE": 4.24, "range": "3.69 eV, 237% of their mean size (0.17 eV without RPBE)", "signs": "agree"}, "clean": {"r²SCAN+rVV10": -1.63, "optB88-vdW": -1.34, "RPBE": 1.03}}, "rise_of_the_top_from_the_clean_face_eV": {"r²SCAN+rVV10": 2.36, "optB88-vdW": 1.89, "RPBE": 3.21, "signs": "agree"}, "rates": {"about": "By transition-state theory, at kT/h over the highest in free energy of the top and the two sides, with no tunnelling, diffusion or count of equivalent paths. Where two fragments meet, a constant is per site, and is to be multiplied by both coverages. The adsorbate's atoms vibrate harmonically on a rigid slab, with imaginary modes and those under 50 cm⁻¹ raised to that, which understates the entropy of what is loosely bound. They leave out the layer's own vibrations and the entropy of its arrangements. The products apart have no energy here, so no rise to them is counted.", "°C": [200, 300, 400], "forward": {"rev-vdW-DF2_zero_point_change_to_the_top_eV": -0.06, "rev-vdW-DF2_prefactor_over_the_top_at_300_°C_per_s": "1.8e+10", "log10_rate_constant_per_s": {"rev-vdW-DF2": [-6.5, -3.6, -1.5], "r²SCAN+rVV10": [-4.1, -1.6, 0.1], "optB88-vdW": [-8.2, -5.0, -2.8], "RPBE": [-31.8, -24.4, -19.3], "range": [27.7, 22.8, 19.4], "range_without_RPBE": [4.1, 3.4, 2.9]}}, "from_the_gas": {"about": "Of an ideal gas that is trapped at every collision, and then either leaves or takes this step, on 15 sites a nm². It assumes a free way to where the path begins, which may be a ready hole in the layer, so the real chance may be orders of magnitude lower.", "collisions_per_site_and_s_at_10_Pa": [5000.0, 4600.0, 4200.0], "log10_chance_per_collision_if_the_way_in_is_free": {"rev-vdW-DF2": [-16.2, -14.8, -13.8], "r²SCAN+rVV10": [-16.3, -14.9, -13.9], "optB88-vdW": [-14.5, -13.4, -12.6], "RPBE": [-53.8, -45.8, -40.2], "range": [39.3, 32.4, 27.6], "range_without_RPBE": [1.8, 1.5, 1.3]}}}, "in_rev-vdW-DF2": {"apart": {"Co(acac)2*": "it lies clear of the slab"}, "along_the_path": {"before": {"eV_against_the_top_on_the_structures_mesh": -0.09, "parting_Co1–O7_Å": 1.97, "bonded": "Co to 2 Co and 3 Si; O to 1 Si (×2); C to 1 Si; C to 1 Co"}, "top": {"eV_against_the_top_on_the_structures_mesh": 0.0, "parting_Co1–O7_Å": 2.51, "bonded": "Co to 2 Co and 3 Si; O to 1 Si (×2); C to 1 Si; C to 1 Co"}, "after": {"eV_against_the_top_on_the_structures_mesh": -0.1, "parting_Co1–O7_Å": 3.29, "bonded": "Co to 2 Co and 4 Si; O to 1 Si (×2); C to 1 Si; C to 1 Co"}}, "at_the_top": {"bonds_to_the_slab_Å": {"Co1–Si(s)": [2.1, 2.62, 2.75], "Co1–Co(s)": [2.56, 2.58], "O15–Si(s)": [1.73], "C22–Si(s)": [1.99], "C24–Co(s)": [2.09], "O29–Si(s)": [1.79]}, "own_bonds_Å": {"C2–C6": 1.52, "C6–O7": 1.24, "C6–C8": 1.44, "C8–C10": 1.38, "C10–C11": 1.48, "C10–O15": 1.32, "C16–C20": 1.5, "Co1–O21": 1.9, "C20–O21": 1.26, "C20–C22": 1.46, "C22–C24": 1.56, "C24–C25": 1.52, "Co1–O29": 2.02, "C24–O29": 1.48}, "bader_charge_e": -2.29, "bader_charges_e": {"Co1": 0.32, "C2": -0.01, "C6": 0.91, "O7": -1.11, "C8": -0.07, "C10": 0.64, "C11": -0.0, "O15": -1.34, "C16": 0.01, "C20": 0.81, "O21": -1.08, "C22": -0.53, "C24": 0.22, "C25": 0.01, "O29": -1.23}, "work_function_eV": {"the_layer_alone": 2.97, "with_it": 3.01}, "moment_of_the_cell_μB": 0.84, "wavenumbers_cm-1": "63i 64 71 95 98 106 114 122 136 149 156 159 174 211 211 222 235 266 270 284 299 316 321 359 369 376 436 465 470 500 524 543 572 615 631 637 690 718 762 825 905 905 920 948 973 985 993 1006 1014 1029 1032 1055 1079 1160 1164 1233 1290 1320 1332 1337 1353 1369 1386 1406 1408 1410 1417 1420 1426 1438 1510 1530 1604 2866 2930 2932 2932 2954 2990 3001 3011 3016 3019 3041 3057 3068 3078", "to_the_nearest_spectators_Å": ["H17–H(l) 2.03", "H12–O(l) 2.20", "H28–C(l) 2.52"]}}, "notes": ["Each method takes the free molecule at its own lowest spin, with 1 unpaired electron in rev-vdW-DF2, but 3 in r²SCAN+rVV10. On the surface they all began from rev-vdW-DF2's spin, so one that favours another may bind it too weakly, by up to several tenths of an eV.", "Co(acac)2* is bound differently on the clean face (Co to 1 Si; C to 1 Si (×2); O to 1 Co and 1 Si), so the two faces' values are of unlike states.", "In RPBE the reactant lies above the free molecule at this structure, so barriers and rates from that state mean little there."], "doubts": ["Some of these results are doubtful; see the notes after them."], "notes_on_the_results": {"doubts": ["In rev-vdW-DF2 1 of 5 starts of Co(acac)2* didn't stay as they were. The lowest of those became Co(acac)* + acac*, 2.43 eV above the given state, which may be short-lived."]}, "run_times": ["a search for a fragment's layers with the learned potential PET-MAD (270 atoms): 12,859 s on 16 vCPUs (AMD EPYC).", "anneals by molecular dynamics, and relaxations with a learned potential, and not DFT (200 atoms): 107 s on one shared H100.", "relaxations with a learned potential, and not DFT (200 atoms): 4 s on one shared H100.", "rev-vdW-DF2 relaxation of a slab in our DFT code, 5 runs (200 atoms): 401 to 1,867 s each on 16 vCPUs (AMD EPYC, Intel Xeon).", "a run of our DFT code that needed more memory (200 atoms): 424 s on 16 vCPUs (AMD EPYC).", "rev-vdW-DF2 single point on a slab in our DFT code, with a search for lower electronic states, 2 runs (200 to 229 atoms): 438 to 483 s each on 32 vCPUs (AMD EPYC).", "a search for a fragment's poses with the learned potential PET-MAD (173 atoms): 4,195 s on 16 vCPUs (AMD EPYC).", "a search for a step's saddles with the learned potential PET-MAD, 3 runs (173 to 229 atoms): 6,501 to 8,575 s each on 16 vCPUs (AMD EPYC, Intel Xeon).", "a search for a fragment's poses among spectators with the learned potential PET-MAD (229 atoms): 6,867 s on 16 vCPUs (Intel Xeon).", "rev-vdW-DF2 search for a saddle and its ends in our DFT code, with the learned potential PET-MAD choosing the steps, 2 runs (229 atoms): 2,079 to 2,134 s each on 32 vCPUs (AMD EPYC).", "rev-vdW-DF2 single point on a slab in our DFT code, with a search for lower electronic states, 2 runs (200 atoms): 174 to 1,721 s each on 16 vCPUs (Intel Xeon).", "r²SCAN+rVV10 single point on a slab in our DFT code, with a search for lower electronic states (200 atoms): 575 s on 16 vCPUs (AMD EPYC).", "optB88-vdW single point on a slab in our DFT code, with a search for lower electronic states (200 atoms): 298 s on 16 vCPUs (Intel Xeon).", "RPBE single point on a slab in our DFT code, with a search for lower electronic states (200 atoms): 65 s on 16 vCPUs (AMD EPYC).", "r²SCAN+rVV10 single point on a slab in our DFT code, with a search for lower electronic states (229 atoms): 894 s on 32 vCPUs (AMD EPYC).", "optB88-vdW single point on a slab in our DFT code, with a search for lower electronic states (229 atoms): 422 s on 32 vCPUs (AMD EPYC).", "RPBE single point on a slab in our DFT code, with a search for lower electronic states (229 atoms): 1,081 s on 32 vCPUs (Intel Xeon).", "rev-vdW-DF2 force constants of an adsorbate by finite differences in our DFT code, 5 runs (229 atoms): 1,070 to 1,411 s each on 32 vCPUs (AMD EPYC, Intel Xeon)."]}